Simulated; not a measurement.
{"formula": "Tl2TaBr2Cl4", "space_group": "C2/m", "property": "effective masses", "method": {"name": "r²SCAN+rVV10 without spin–orbit coupling or phonons, as the bare bands' conductivity masses, averaged over each edge's carriers at 300 K", "program": "The DFT code and BoltzTraP2 26.3.1", "known_error": "We have no test on magnets or on bands as narrow as its holes', whose masses depend strongly on the functional, and whose real carriers often hop as small polarons."}, "notes": ["A carrier's mass is the harmonic mean over directions.", "The distance to the next band is the least at one k-point, among the states within 0.1 eV of the edge.", "Spin–orbit coupling on its heavy atoms can change the masses markedly.", "The moments are held in their order, which a real crystal may have lost at 300 K. Another order, even of nearly the same energy, can halve or double a heavy mass.", "The remaining notes are on the crystal's structure and ground state.", "Without a U, the gap in r²SCAN+rVV10 of a compound with moments on an open d shell can be several times too narrow.", "The magnetic orders were compared without spin–orbit coupling, which is strong on Ta, and can change which is lowest.", "r²SCAN+rVV10 can choose the wrong magnetic order, or give one to a crystal that really has none."], "caution": "Some of these results are doubtful; see the notes after them.", "structure": {"cell": {"a": 12.605, "b": 6.894, "c": 6.967, "beta": 124.12}, "sites": [["Tl", "4i", 0.2459, 0, 0.7605], ["Ta", "2a", 0, 0, 0], ["Br", "4i", 0.2475, 0, 0.2747], ["Cl", "8j", 0.0116, 0.2425, 0.7666]], "relaxed_in": "r²SCAN+rVV10", "starting_structure": "a calculated one from the Alexandria database"}, "values": {"electron_mass_mₑ": 1.9, "electron_masses_by_direction_mₑ": {"at 5° from the normal to the bc plane": 1.7, "along b": 1.8, "at 5° from c": 2.2}, "electron_density_of_states_mass_mₑ": 1.8, "effective_density_of_conduction_states_at_300_K_per_cm3": 6e+19, "distance_to_the_next_conduction_band_of_its_spin_eV": 0.02, "hole_mass_mₑ": 4.4, "hole_masses_by_direction_mₑ": {"along b": 2.4, "along c": 6.2, "normal to the bc plane": 9.7}, "hole_density_of_states_mass_mₑ": 3.0, "effective_density_of_valence_states_at_300_K_per_cm3": 1.3e+20, "distance_to_the_next_valence_band_of_its_spin_eV": 2.43}, "ground_state": {"method": "r²SCAN+rVV10", "program": "dft", "energy_above_hull_meV_per_atom": 24, "magnetic_order": "antiferromagnetic"}, "notes_on_the_results": {"notes": ["The gap of these bands, 0.29 eV, is well under HSE06's, 1.18, so their edges may be other states than the real ones, or have other shapes.", "The magnetic cell is twice as large as the crystal's primitive cell. That folds the bands, so the next band can be the same one, brought from another wavevector."]}, "run_times": {"this_property": ["r²SCAN+rVV10 single point with band energies, 5 runs (18 atoms, 192 k-points, spin-polarised): from 27 s (bands at 33 k-points) to 2.2 min (bands at 320 k-points) on 16 vCPUs (Intel Xeon), summing to 6.8 min.", "BoltzTraP2, band interpolation and Boltzmann transport (18 atoms, 8 bands, 432 irreducible k-points): 5 s on 4 vCPUs (AMD EPYC).", "Together these used 1.8 vCPU-hours."]}}